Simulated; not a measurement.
{"formula": "Pd8SnAs2", "space_group": "P-1", "property": "Bader charges", "method": {"name": "r²SCAN, with Bader's analysis of the density", "program": "our DFT code", "known_error": "In our tests on over 100 crystals, our DFT code's and VASP's mean charges of an element differed by 0.01 e in the median, and by about 0.3 e at most, in perchlorates, where our DFT code's match a calculation with all the electrons."}, "notes": ["Sites are numbered by element in the order of the structure's list, and are given only where an element's atoms differ by 0.05 e or more.", "A Bader charge is not an oxidation state: in a salt it's usually smaller, and in an alloy it also counts how the atoms share the space.", "Our own script averages the atoms' charges, and gives any maximum of the density on a bond between two like atoms of a non-metal or metalloid to those atoms.", "Electrons between the atoms, as in an electride, count as an atom's unless the density has a maximum there.", "The values leave out spin–orbit coupling."], "structure": {"cell": {"a": 4.803, "b": 5.724, "c": 7.257, "alpha": 111.67, "beta": 104.47, "gamma": 97.05}, "sites": [["Pd", "2i", 0.1448, 0.8921, 0.3518], ["Pd", "2i", 0.2008, 0.4194, 0.382], ["Pd", "2i", 0.2452, 0.5912, 0.9599], ["Pd", "2i", 0.3846, 0.9089, 0.7667], ["Sn", "1a", 0, 0, 0], ["As", "2i", 0.4008, 0.3068, 0.6801]], "relaxed_in": "r²SCAN", "starting_structure": "a calculated one from the Alexandria database"}, "values": {"mean_charges_e": {"Pd": -0.15, "Sn": 0.82, "As": 0.17}, "charges_of_unlike_sites_e": {"Pd1": -0.12, "Pd2": -0.14, "Pd3": -0.17, "Pd4": -0.16}, "mean_basin_volumes_Å3": {"Pd": 16.1, "Sn": 16.5, "As": 14.5}}, "ground_state": {"method": "r²SCAN", "program": "our DFT code", "energy_above_hull_meV_per_atom": 20, "magnetic_order": "none"}, "run_times": {"this_property": ["Our DFT code, r²SCAN single point with Bader charges (11 atoms, 560 k-points): 35 s on 16 vCPUs (AMD EPYC)."]}}